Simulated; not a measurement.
{"formula": "Sr2Co2O5", "space_group": "Cc", "property": "the elastic constants, and the bulk, shear and Young's moduli", "method": {"name": "small strains, starting from the crystal as relaxed in r²SCAN", "program": "our DFT code", "run_in": "r²SCAN", "as_run": ["Our DFT code strained the relaxed crystal, in r²SCAN."], "in_general": "The cell is strained slightly along each independent direction, its atoms are relaxed, and the elastic constants are read from the stresses, in the ground state's own method and magnetic order. The moduli are Hill's means for a dense polycrystal at 0 K. They say how a perfect crystal gives at first, and nothing of when it yields or breaks. Our DFT code, VASP or ABINIT gives the forces and stresses, and our own scripts fit the constants to them. Outside our DFT code they also relax the atoms, and they correct VASP's stress for its cutoff."}, "notes": ["Our DFT code strained the relaxed crystal, in r²SCAN."], "values": {"bulk_modulus_in_GPa": 105, "shear_modulus_in_GPa": 46, "Young's_modulus_in_GPa": 121}, "structure": {"cell": {"a": 16.632, "b": 5.581, "c": 5.452, "beta": 108.83}, "sites": [["Sr", "4a", 0, 0.2387, 0], ["Sr", "4a", 0.2233, 0.259, 0.2214], ["Co", "4a", 0.1176, 0.2525, 0.6209], ["Co", "4a", 0.3606, 0.1919, 0.8297], ["O", "4a", 0.1053, 0.482, 0.369], ["O", "4a", 0.1184, 0.0133, 0.8527], ["O", "4a", 0.2507, 0.2918, 0.7627], ["O", "4a", 0.3604, 0.111, 0.491], ["O", "4a", 0.4668, 0.298, 0.9841]], "relaxed_in": "r²SCAN", "starting_structure": "a measured one from the Crystallography Open Database"}, "notes_on_the_results": {"notes": ["Elastic constants in GPa (atoms relaxed under strains of about 1%, x along a and y in the plane of a and b): C₁₁ = 145, C₁₂ = 87.3, C₁₃ = 71.7, C₂₂ = 165, C₂₃ = 68.0, C₃₃ = 191, C₄₄ = 49.6, C₅₅ = 46.3, C₆₆ = 56.4, C₁₅ = −20.5, C₂₅ = 6.6, C₃₅ = −2.1, C₄₆ = 3.3.", "A polycrystal, by Hill's mean: bulk modulus 105 GPa, shear modulus 46.1 GPa, Young's modulus 121 GPa, Poisson's ratio 0.31."]}, "run_times": {"this_calculation": ["Our DFT code, r²SCAN relaxation in a fixed cell for the elastic constants, 9 runs (18 atoms, 224 k-points, spin-polarised): from 2.9 min to 7.9 min (both of those: 6 steps) on 16 vCPUs, summing to 43 min.", "Our DFT code, r²SCAN single point for the elastic constants (18 atoms, 224 k-points, spin-polarised): 42 s on 16 vCPUs (AMD EPYC).", "Together these used 12 vCPU-hours."]}}